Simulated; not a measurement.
{"formula": "K3AlS3", "space_group": "C2/m", "property": "refractive index and optical absorption", "method": {"name": "r²SCAN+rVV10 by independent particles, moved to HSE06's gap, without excitons, local fields, phonons or spin–orbit coupling", "program": "dft", "known_error": "In our tests on 54 crystals with direct gaps over 1.2 eV, it missed the refractive index measured below the gap by 3% on average, while Abbe numbers were about a quarter too high, and absorption near the edge was often only half the measured."}, "notes": ["The remaining notes are on the crystal's structure and ground state.", "The gap in r²SCAN+rVV10 is typically 20 to 30% too narrow, by our tests."], "caution": "The crystal's structure or ground state is in some doubt; see the notes after the results.", "structure": {"cell": {"a": 8.397, "b": 12.754, "c": 7.454, "beta": 102.19}, "sites": [["K", "4g", 0, 0.1796, 0], ["K", "4h", 0, 0.2527, 0.5], ["K", "4i", 0.39, 0, 0.1439], ["Al", "4i", 0.1662, 0, 0.6473], ["S", "4i", 0.1041, 0, 0.33], ["S", "8j", 0.2076, 0.3564, 0.2281]], "relaxed_in": "r²SCAN+rVV10", "starting_structure": "a calculated one, made by putting other elements into a structure from the Materials Project or the Crystallography Open Database and relaxing it with the learned potential PET-OMat"}, "values": {"refractive_index_at_long_wavelengths": 1.84, "electronic_permittivity": 3.39, "refractive_index_at_589_nm": 1.89, "refractive_index_at_589_nm_by_polarisation": {"at 30° from c": 1.87, "along b": 1.9, "at 43° from a": 1.9}, "birefringence_at_long_wavelengths": 0.033, "birefringence_at_589_nm": 0.037, "abbe_number": 24, "onset_of_direct_absorption_at_1_per_μm_eV": 4.46, "onset_above_band_gap_eV": 0.43, "onset_of_direct_absorption_at_10_per_μm_eV": 4.88, "direct_absorption_at_589_nm_per_μm": 0, "efficiency_of_an_ideal_solar_cell_0.5_μm_thick_by_direct_absorption_percent": 0.0}, "ground_state": {"method": "r²SCAN+rVV10", "program": "dft", "energy_above_hull_meV_per_atom": 0, "magnetic_order": "none"}, "notes_on_the_results": {"notes": ["Every transition is moved up by 0.64 eV, which makes the least direct gap 4.13 eV, as in HSE06. The band gap in HSE06 is 4.03 eV, and without phonons nothing is absorbed between the two.", "The transition across r²SCAN+rVV10's least direct gap, at Γ, is forbidden or nearly so: its Kane energy 2|p|²/m is under 0.01 eV. The first transition at that point whose mean Kane energy is 1 eV or more lies 0.30 eV higher.", "Direct absorption that is under 1 per μm, but can still matter in a thick piece, begins at the least direct gap of 4.13 eV.", "Some polarisation reaches 1 per μm at 4.44 eV, and at 4.63 eV all of them do, a spread of 0.19 eV. The first polarisation lies at 42° from a and the last at 30° from c, 89° apart.", "Up to 11 eV, the mean ε₂, smoothed by 0.1 eV, has peaks of 5.7 at 7.3 eV and 5.5 at 8.1 eV.", "The onsets share the error of HSE06's gap. In our tests on crystals other than halides to which it gave 4 to 6 eV, HSE06 missed 14 measured band gaps by 0.4 eV on average, nearly always too narrow, and 28 edges of absorption by as much, either way.", "The remaining notes are on the crystal's structure and ground state.", "Learned potentials relaxed some other structures of this formula and put them higher, and DFT didn't calculate them, so one may still be lower."]}, "run_times": {"this_property": ["HSE06 single point with band energies (14 atoms, 18 k-points, bands at 5 k-points): 19 s on 16 vCPUs (Intel Xeon).", "r²SCAN+rVV10 single point with independent-particle optics (14 atoms, 48 k-points, 118 bands, k·p interpolation between the k-points): 83 s on 4 vCPUs (Intel Xeon).", "r²SCAN+rVV10 single point with independent-particle optics (14 atoms, 48 k-points, 1 k-point for the optics, 30 empty bands): 47 s on 4 vCPUs (Intel Xeon).", "Together these used 14 vCPU-minutes."]}}